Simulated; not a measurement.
{"formula": "Ca2Sb2O7", "space_group": "Imma", "property": "point defect", "of": {"defect": "Cl on O's site", "site": ["O", "8h", 0, 0.0938, 0.2713]}, "method": {"name": "HSE06 supercell at one k-point, with the atoms held where r²SCAN left them after a search in PBEsol, and corrected for its size", "program": "VASP 6.6.1, with our DFT code for the band gap and the permittivities, and pydefect 0.10.1 for the correction", "known_error": "Twenty donors' levels were 0.13 eV from measured ones on average, but the eight deeper than 0.1 eV were 0.3 off and the worst 1.2."}, "notes": ["VASP then ran HSE06 on three of the defect's structures and on the perfect cell, with the atoms held. Those are the states that were stable in r²SCAN or might become so, and the hybrid hasn't tested any other charge. The valence-band top is the perfect cell's highest level, moved by r²SCAN's step from its k-point to the true top, and the gap of 3.8 eV is HSE06's by our DFT code. These values leave out spin–orbit coupling, which hardly changes the ground state's gap.", "Only the nearest neighbours are listed, so longer bonds may be left out.", "The remaining notes are on the crystal's structure and ground state.", "The gap in r²SCAN is typically 20 to 30% too narrow, by our tests."], "caution": "Some of these results are doubtful; see the notes after them.", "values": {"host_band_gap_eV": 3.78, "stable_charges": null, "transition_levels": [{"charges": "+1/-1", "above_valence_band_eV": null, "below_conduction_band_eV": null}]}, "structure": {"cell": {"a": 7.314, "b": 10.228, "c": 7.479}, "sites": [["Ca", "4a", 0, 0, 0], ["Ca", "4c", 0.25, 0.25, 0.25], ["Sb", "4b", 0, 0, 0.5], ["Sb", "4d", 0.25, 0.25, 0.75], ["O", "4e", 0, 0.25, 0.8472], ["O", "8h", 0, 0.0938, 0.2713], ["O", "16j", 0.2086, 0.1182, 0.5634]], "relaxed_in": "r²SCAN", "starting_structure": "a calculated one from the Materials Project"}, "ground_state": {"method": "r²SCAN", "program": "our DFT code", "energy_above_hull_meV_per_atom": 0, "magnetic_order": "none"}, "notes_on_the_results": {"notes": ["Charges from +1 to −1 were calculated, in a supercell of 88 atoms whose images lie 10.5 Å apart. There, at one mean-value k-point, away from Γ, VASP relaxed eleven defect structures with PBEsol, and then, with r²SCAN, the best at each charge that the defect held. A relaxation stops, often at its first step in the second functional, once it is predicted to gain under 4 meV more in the first or 8 meV in the second, and that gain is counted. One that runs out of steps may have up to 50 meV left. The size correction (after Kumagai and Oba) uses a static permittivity of 12 to 21 by axis. Of three sites it is on the one that is lowest at a charge of +1, by 1.37 and 1.52 eV in PBEsol. Its other charges were started only there, and on another site its levels may differ.", "As the Fermi level rises through the gap, the defect's charge seems to go from +1 to −1. (+1/−1) isn't settled: at a charge of 0, the study in r²SCAN, with self-interaction taken out, traps its electron, and the hybrid binds it less than that study does, and by under 0.6 eV if at all, on a structure from that study. Whatever that state's energy, the charges +1 and −1 cross 3.74 eV above the valence-band top and 0.04 eV below the conduction-band bottom, so the donor level is at least that deep. The charge of −1 may not be stable at all, since the state at a charge of 0 may lie lower.", "Counting from the valence-band top, the study from r²SCAN's energies, in the same gap, has (+1/0) at 3.38 eV. That study's energy at a charge of 0 isn't plain r²SCAN's, whose self-interaction tends to spread a carrier. The trapped electron's energy is taken from its orbital, as calculated in the same structure without that carrier. Not all of that study's levels are settled.", "At a charge of +1, it has 1 Sb at 2.45 Å, 3 Ca at 2.55 to 2.66 Å and 2 O at 2.84 Å, where O had 1 Sb at 1.96 Å, 3 Ca at 2.24 to 2.43 Å and 2 O at 2.68 Å. At a charge of −1, it has 3 Ca at 2.47 to 2.50 Å and 4 O at 2.78 to 2.94 Å, where O had 1 Sb at 1.96 Å and 3 Ca at 2.24 to 2.43 Å (of which 1 Sb is now 3.02 Å away), and lies 1.0 Å off the site.", "With self-interaction taken out, the study in r²SCAN traps an electron 0.41 eV from the conduction-band bottom, at a charge of 0. Methods can differ by half an eV or more on such a carrier, even on one structure.", "At a charge of −1 the extra electrons spread widely from each of the search's usual starting structures that settled in PBEsol, whose conduction band lies too low. So three distorted starting structures were relaxed again at a k-point where that band lies 0.92 eV higher. The lowest structure that kept those electrons localised was relaxed in r²SCAN at the usual k-point, and kept them there too.", "These further numbers aren't settled. A state at a charge of 0 isn't counted, since a carrier is bound less than in r²SCAN with its self-interaction taken out. If it is counted, then by HSE06's own states, at +1, 0 and −1, (+1/0) lies 0.12 eV inside the conduction band.", "No starting structure put a second electron into the first one's distortion, so a state with two may lie lower than any here, which would deepen its level or add one.", "HSE06 often makes so wide a gap too narrow, by a few tenths of an eV or, in the widest, by over 2 eV, so levels may lie further from one edge or both than is given, and one just inside the true gap may be missed.", "The remaining notes are on the crystal's structure and ground state.", "Only estimates put some other structures of this formula higher, so one may still be lower. They rest partly on a stored DFT result in our DFT code's r²SCAN+rVV10, shifted by a fit to the scale of our DFT code's r²SCAN, and partly on structures that a learned potential relaxed, and DFT didn't."]}, "run_times": {"this_property": ["Our DFT code, r²SCAN single point (22 atoms, 45 k-points): 6 s on 4 vCPUs (Intel Xeon 6975P-C).", "Our DFT code, HSE06 single point with band energies (22 atoms, 45 k-points, bands at 2 k-points): 1.9 min on 16 vCPUs (AMD EPYC).", "Our DFT code, r²SCAN single point with band energies (22 atoms, 4×4×4 k-mesh, bands at 4 k-points): 14 s on 4 vCPUs (Intel Xeon 6975P-C).", "Our DFT code, r²SCAN DFPT Γ-point phonons, permittivity and Born charges with their ground state (22 atoms, 45 k-points, further k-points of its own for the field's response): 55 s on 16 vCPUs (AMD EPYC).", "pydefect, finite-size charge corrections, 16 runs: 2 to 5 s each on 4 vCPUs (AMD EPYC), summing to 43 s.", "Its runs, timed or not, include those on the perfect crystal, and the semilocal search for the defect's structures."]}}